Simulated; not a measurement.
{"formula": "Sr2LuIrO6", "space_group": "P2_1/c", "property": "lattice thermal conductivity", "of": {"temperature_K": 300}, "method": {"name": "the phonons' Boltzmann equation with three-phonon, four-phonon and isotope scattering but none by electrons or spins, and wave-like tunnelling between branches, on forces from r²SCAN", "program": "The DFT code, phono3py 4.13 and FourPhonon 1.3, with our own scripts for the force constants", "known_error": "In our test on six metals, against the lattice's part in published calculations that have the electrons' scattering, three came within 15% and three were about 2 to 4 times too high, and four carbides and nitrides that we checked for their high values were 4 to 9 times too high."}, "notes": ["The crystal is taken as perfectly ordered, and any mixing of its elements on one kind of site, as in a solid solution, would usually lower the conductivity, and greatly if their masses differ widely.", "The conductivity is a mean over directions, for the perfect lattice as it is at 0 K, whether or not that survives to this temperature.", "The force constants were fitted to the forces in 70 randomly displaced supercells, without the long-range forces of Born charges, which need a gap.", "The forces are those of the ferromagnetic state that was calculated, at 0 K. Heat that the spins carry is left out, and so is their scattering of phonons. That scattering would lower the lattice's part, above all where the spins are disordered.", "In r²SCAN the crystal has no gap, or one of under 0.1 eV. Heat that electrons carry, which is most of a good metal's, is left out, and so is their scattering of phonons. In our test, InAs, InSb and black phosphorus, whose calculated gaps are under 0.1 eV, came within 13% of their measured conductivities. Cu, TiC and θ-TaN came within 15% of the lattice's part in published calculations that have that scattering, but W was 4 times as high. Al was about 2 to 3.5 times as high as published even without it. TiN, HfN, TaC and NbC, which were checked for their high values, were 4 to 9 times as high as published lattice parts.", "The strongest bonds set the cubic forces' share, which says little of a loosely held atom.", "The carriers' medians are weighted by the heat that each mode carries, and that of the free path needn't be the product of the other two. These medians follow whichever modes still carry the heat, so more scattering can raise them.", "Branches are counted from the lowest at each wavevector.", "The phonons' mesh has 405 wavevectors, and a listed mode's share of the heat is that of all its equivalent wavevectors together. The modes nearest Γ also stand for the longer waves that the mesh misses, so their shares, and those of the lowest frequencies, depend on the mesh.", "Tunnelling between branches is in the conductivity, and is left out of the shares of the heat and of the medians.", "The heat capacity and the diffusivity too are the vibrations' alone.", "The supercells' electrons are smeared by 0.2 eV, which weakens any anomaly that comes from the Fermi surface.", "Wavevectors q are in the reciprocal axes of the conventional cell.", "The values leave out spin–orbit coupling.", "The remaining notes are on the crystal's structure and ground state.", "Without a U, r²SCAN can turn an insulating oxide or halide with moments into a metal.", "The magnetic orders were compared without spin–orbit coupling, which is strong on Ir, and can change which is lowest.", "r²SCAN can give a metal moments that are too large, or that the real one lacks, and can choose the wrong order."], "caution": "The crystal's structure or ground state is in some doubt; see the notes after the results.", "structure": {"cell": {"a": 5.744, "b": 5.744, "c": 9.919, "beta": 125.1}, "sites": [["Sr", "4e", 0.2566, 0.0278, 0.7511], ["Lu", "2a", 0, 0, 0], ["Ir", "2d", 0.5, 0, 0.5], ["O", "4e", 0.1993, 0.0107, 0.2626], ["O", "4e", 0.2641, 0.7068, 0.0327], ["O", "4e", 0.3287, 0.2301, 0.0338]], "relaxed_in": "r²SCAN", "starting_structure": "a calculated one from the Materials Project"}, "values": {"conductivity_W_per_m_K": 3.9, "conductivity_by_axis_W_per_m_K": {"a": 3.7, "b": 3.9, "c": 3.8}, "principal_conductivities_W_per_m_K": [3.6, 3.9, 4.1], "isotopically_pure_conductivity_W_per_m_K": 3.9, "conductivity_in_100_nm_grains_W_per_m_K": 2.9, "conductivity_by_axis_within_one_100_nm_grain_W_per_m_K": {"a": 2.8, "b": 2.8, "c": 2.9}, "frequency_below_which_heat_is_carried_in_100_nm_grains_cm-1": {"50%": 75, "90%": 182}, "percent_of_heat_by_the_lowest_three_branches_in_100_nm_grains": 52, "lattice_thermal_diffusivity_mm2_per_s": 1.5, "isochoric_heat_capacity_MJ_per_m3_K": 2.55, "heat_carriers": {"median_free_path_nm": 23, "median_speed_km_per_s": 2.6, "median_lifetime_ps": 8.4, "percent_of_heat_capacity_that_carries_half_the_heat": 0.77}, "frequency_below_which_heat_is_carried_cm-1": {"50%": 57, "90%": 157}, "percent_of_heat_by_frequency_cm-1": {"0 to 50": 42, "50 to 100": 30, "100 to 150": 17, "150 to 200": 5, "200 to 250": 1, "250 to 300": 1, "over 300": 5}, "percent_of_heat_by_branch": {"1": 21, "2": 19, "3": 24, "4": 2, "5": 3, "6": 1, "7 to 60": 29}, "modes_that_carry_the_most_heat": [{"branch": 3, "at": "q = (0, 1/9, 0)", "equivalent_wavevectors": 2, "frequency_cm-1": 35, "speed_km_per_s": 5.2, "lifetime_ps": 40, "percent_of_heat": 3.9}, {"branch": 3, "at": "q = (1/9, 0, −1/5)", "equivalent_wavevectors": 2, "frequency_cm-1": 41, "speed_km_per_s": 5.3, "lifetime_ps": 27, "percent_of_heat": 3.1}, {"branch": 3, "at": "q = (1/9, 0, 0)", "equivalent_wavevectors": 2, "frequency_cm-1": 43, "speed_km_per_s": 5.2, "lifetime_ps": 27, "percent_of_heat": 3.1}, {"branch": 3, "at": "q = (0, 1/9, 1/5)", "equivalent_wavevectors": 4, "frequency_cm-1": 57, "speed_km_per_s": 5.1, "lifetime_ps": 16, "percent_of_heat": 3.0}, {"branch": 3, "at": "q = (1/9, 1/9, −1/5)", "equivalent_wavevectors": 4, "frequency_cm-1": 55, "speed_km_per_s": 5.1, "lifetime_ps": 13, "percent_of_heat": 2.4}, {"branch": 3, "at": "q = (0, 0, 1/5)", "equivalent_wavevectors": 2, "frequency_cm-1": 48, "speed_km_per_s": 5.5, "lifetime_ps": 16, "percent_of_heat": 2.1}, {"branch": 3, "at": "q = (1/9, 1/9, 0)", "equivalent_wavevectors": 4, "frequency_cm-1": 57, "speed_km_per_s": 5.1, "lifetime_ps": 11, "percent_of_heat": 2.0}, {"branch": 1, "at": "q = (0, 1/9, 0)", "equivalent_wavevectors": 2, "frequency_cm-1": 18, "speed_km_per_s": 2.8, "lifetime_ps": 66, "percent_of_heat": 1.9}], "heat_capacity_weighted_anharmonic_linewidth_percent_of_frequency": 2.4, "cubic_forces_at_classical_thermal_displacements_percent_of_harmonic": 15, "four_phonon_percent_of_heat_carrying_phonons_scattering": 7, "tunnelling_percent_of_conductivity": 10}, "ground_state": {"method": "r²SCAN", "program": "dft", "energy_above_hull_meV_per_atom": 0, "magnetic_order": "ferromagnetic"}, "notes_on_the_results": {"notes": ["The direction of the lowest principal value lies 22° from a.", "The conductivity would be 7% higher without four-phonon scattering, and unchanged in the relaxation-time approximation.", "Our own correction for the longest sound waves, which phono3py's mesh samples poorly, gives 14% of the conductivity.", "The grains' walls are taken to scatter every phonon. The conductivity in grains includes 0.40 W/(m K) of tunnelling, which was calculated again with the walls' scattering added to the modes' widths. The values by axis within one grain include tunnelling.", "Tunnelling isn't calculated again for the mean values without four-phonon scattering and with one isotope of each element, but is held at 0.40 W/(m K).", "By the fitted force constants, the lowest optical mode at Γ is 80 cm⁻¹, with 36% of its kinetic energy on Sr, 33% on Lu, 21% on Ir and 11% on O; and the lowest mode of the waves that double the cell, at q = (0, 0, 1/2), is 53 cm⁻¹, moving the atoms mostly along a, with 31% of its kinetic energy on Lu, 30% on Sr, 25% on Ir and 14% on O. A mode can be low because its atoms are heavy, so these shares needn't show which atom is held most loosely.", "A separate calculation of its harmonic spectrum, by frozen waves, found no imaginary mode at its own wavevectors.", "The remaining notes are on the crystal's structure and ground state.", "The gap depends on the magnetic order: on the k-points of the final runs in r²SCAN, an order with opposed spins at +18.1 meV per Ir has a gap of about 0.3 eV, where the given order has none.", "Spin–orbit coupling takes the ground state's density of states at the Fermi level from 0.32 to 0.24 per eV per atom.", "By the formula's charges, its Ir has four 5d electrons, and in an octahedron spin–orbit coupling usually leaves such an ion with no moment (J = 0). So the real crystal may well have no moments on Ir, and no order of them. In our tests K₂OsBr₆ and Ba₂YIrO₆ kept their moments even with the coupling, though both are really non-magnetic (Warzanowski et al., doi:10.1103/PhysRevB.108.125120, 2023; and Hammerath et al., arXiv:1707.06027, 2017)."]}, "run_times": {"this_property": ["Drawing of randomly displaced supercells: 2 s on 4 vCPUs (AMD EPYC).", "r²SCAN single point, 74 runs (spin-polarised): from 43 s (60 atoms, 3×3×3 k-mesh) to 5.5 min (100 atoms, 36 k-points) on 16 vCPUs, summing to 2.6 h.", "phono3py and FourPhonon, phonon Boltzmann transport with three-phonon scattering and randomly sampled four-phonon processes, after a fit of force constants to given forces (20 atoms, 405 three-phonon q-points): 7.2 min on 16 vCPUs (AMD EPYC).", "Together these used 44 vCPU-hours."]}}